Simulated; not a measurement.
{"formula": "BeSnAs2", "space_group": "I-42d", "property": "point defect", "of": {"defect": "Sn on Be's site"}, "method": {"name": "DD-RSH-CAM supercell at one k-point, with the atoms held where r²SCAN left them after a search in PBEsol, and corrected for its size", "program": "VASP 6.6.1, with our DFT code for the band gap and the permittivities, and pydefect 0.10.1 for the correction", "known_error": "This sort of defect wasn't checked systematically, but donors' levels deeper than 0.1 eV were 0.4 eV from measured ones on average, and anion vacancies' 0.2 eV."}, "notes": ["Charges from +2 to 0 were calculated, in a supercell of 48 atoms whose images lie 10.5 Å apart. There, at one mean-value k-point, away from Γ, VASP relaxed eight defect structures with PBEsol, and then, with r²SCAN, the best at each charge that the defect held. A relaxation stops, often at its first step in the second functional, once it is predicted to gain under 4 meV more in the first or 8 meV in the second, and that gain is counted. One that runs out of steps may have up to 50 meV left. The size correction (after Kumagai and Oba) uses a static permittivity of 13.2 to 13.3 by axis.", "Only the nearest neighbours are listed, so longer bonds may be left out.", "A shallow level's depth isn't the hybrid's own, since the model takes its mass and permittivity from the study in r²SCAN.", "The remaining notes are on the crystal's structure and ground state.", "With spin–orbit coupling a gap in r²SCAN is usually too narrow, so it needn't be nearer the real one than the gap without."], "caution": "Some of these results are doubtful; see the notes after them.", "structure": {"cell": {"a": 5.613, "c": 11.295}, "sites": [["Be", "4a", 0, 0, 0], ["Sn", "4b", 0, 0, 0.5], ["As", "8d", 0.1974, 0.25, 0.125]], "relaxed_in": "r²SCAN", "starting_structure": "a calculated one from the Materials Project"}, "values": {"host_band_gap_eV": 1.33, "stable_charges": [2, 1, 0], "further_charges_may_be_stable": true, "transition_levels": [{"charges": "+2/+1", "above_valence_band_eV": 1.23, "below_conduction_band_eV": 0.1, "kind": "shallow donor"}, {"charges": "+1/0", "above_valence_band_eV": 1.31, "below_conduction_band_eV": 0.03, "kind": "shallow donor"}]}, "ground_state": {"method": "r²SCAN", "program": "our DFT code", "energy_above_hull_meV_per_atom": 0, "magnetic_order": "none"}, "notes_on_the_results": {"notes": ["VASP then ran DD-RSH-CAM on two of the defect's structures and on the perfect cell, with the atoms held. Those are the states that were stable in r²SCAN or might become so, and the hybrid hasn't tested any other charge. The valence-band top is the perfect cell's highest level, moved by r²SCAN's step from its k-point to the true top, and the gap of 1.3 eV is DD-RSH-CAM's by our DFT code. These values leave out spin–orbit coupling, which narrows the ground state's gap by 0.11 eV. DD-RSH-CAM's share of exact exchange falls from 100% at short range to 9% at long range, which is the inverse of the crystal's electronic permittivity, and is half way between at 0.4 Å.", "As the Fermi level rises through the gap, the defect's charge goes from +2 to +1, then 0. (+2/+1) is shallow: no deeper state of its electron was found, and a hydrogen-like model with a calculated band mass of 0.33 free-electron masses binds it by roughly 0.1 eV. (+1/0) is shallow: no deeper state of its electron was found, and a hydrogen-like model with a calculated band mass of 0.33 free-electron masses binds it by roughly 0.025 eV. No negative state was found to be stable in the gap.", "Counting from the valence-band top, the study from r²SCAN's energies, in HSE06's gap of 1.3 eV, has (+2/+1) shallow, about 0.1 eV from the conduction-band bottom by a hydrogen-like model; (+1/0) shallow, about 0.025 eV from the conduction-band bottom by a hydrogen-like model.", "At a charge of +2, it has 4 As at 2.56 Å, where Be had 4 As at 2.28 Å.", "In DD-RSH-CAM some of the charge is in a band at a charge of +1, so that state is left out.", "No run was made at a negative charge, since the search stops where PBEsol shows no level of the defect's own for more electrons, so such a state isn't ruled out.", "These further numbers aren't settled. A state at a charge of +1 isn't counted, since some of the charge is in a band. If it is counted, then by DD-RSH-CAM's own states, at +2 and +1, (+2/+1) lies 0.47 eV below the conduction-band bottom. The energy of so spread an electron depends on the cell. At its one k-point, the perfect crystal's lowest empty level lies 0.13 eV above the conduction-band bottom, and the electron gains up to 0.16 eV by exchange with itself.", "The remaining notes are on the crystal's structure and ground state.", "At its size, the gap in r²SCAN is typically 20 to 40% too narrow, by our tests, and can be under half the real one."]}, "run_times": {"this_property": ["Our DFT code, r²SCAN DFPT permittivity and Born charges with their ground state (8 atoms, 147 k-points, 8×8×8 k-mesh for the density and further k-points of its own for the field's response): 7.1 min on 4 vCPUs (Intel Xeon Platinum 8488C).", "Our DFT code, RPA@r²SCAN dielectric matrix at one q-point with its ground state (8 atoms, 4 k-points, 742 empty bands, 150 eV screening cutoff): 17 s on 16 vCPUs (AMD EPYC).", "Our DFT code, DD-RSH-CAM single point (8 atoms, 75 k-points): 29 s on 16 vCPUs (AMD EPYC).", "Our DFT code, DD-RSH-CAM's screened stand-in single point with band energies, 2 runs (8 atoms, 75 k-points, bands at 1 k-point): 35 to 43 s each on 16 vCPUs (AMD EPYC).", "Our DFT code, r²SCAN single point (8 atoms, 75 k-points): 9 s on 4 vCPUs (Intel Xeon Platinum 8375C).", "Our DFT code, HSE06 single point with band energies, 2 runs (8 atoms, 75 k-points, bands at 1 k-point): 29 s each on 16 vCPUs.", "Our DFT code, r²SCAN single point with band energies (8 atoms, 5×5×5 k-mesh, bands at 4 k-points): 6 s on 4 vCPUs (AMD EPYC).", "Our DFT code, r²SCAN DFPT Γ-point phonons, permittivity and Born charges with their ground state (8 atoms, 147 k-points, 8×8×8 k-mesh for the density and further k-points of its own for the field's response): 5.8 min on 4 vCPUs (Intel Xeon Platinum 8375C).", "pydefect, finite-size charge corrections, 6 runs: 2 to 3 s each on 4 vCPUs (AMD EPYC), summing to 14 s.", "Its runs, timed or not, include those on the perfect crystal, and the semilocal search for the defect's structures."]}}